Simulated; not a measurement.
{"formula": "La2CoMnO6", "space_group": "R-3", "property": "effective masses", "method": {"name": "r²SCAN+U without spin–orbit coupling or phonons, as the bare bands' conductivity masses, averaged over each edge's carriers at 300 K", "program": "The DFT code and BoltzTraP2 26.3.1", "known_error": "We have no test on magnets, whose masses depend strongly on the functional and the U."}, "notes": ["A carrier's mass is the harmonic mean over directions.", "The distance to the next band is the least at one k-point, among the states within 0.1 eV of the edge.", "A density-of-states mass is that of one band with both spins which would hold as many carriers.", "The moments are held in their order, which a real crystal may have lost at 300 K. Another order, even of nearly the same energy, can halve or double a heavy mass.", "These masses can depend strongly on the U, and with the same U two codes differed by a quarter in one of our tests. Real carriers in such a crystal may hop as small polarons, which are left out.", "Coordinates of k are in the reciprocal axes of the conventional cell.", "The remaining notes are on the crystal's structure and ground state.", "In our tests on oxides, the gap in r²SCAN with a U missed measured ones by 0.5 eV on average, and was about as often too wide as too narrow.", "r²SCAN+U can choose the wrong magnetic order, or give one to a crystal that really has none."], "values": {"electron_mass_mₑ": 1.4, "electron_masses_by_direction_mₑ": {"in the ab plane": 1.5, "along c": 1.1}, "electron_density_of_states_mass_mₑ": 2.2, "effective_density_of_conduction_states_at_300_K_per_cm3": 8e+19, "conduction_bottom_at": "zone-boundary point k = (0, 0.5, 1)", "distance_to_the_next_conduction_band_of_its_spin_eV": 1.17, "distance_to_the_conduction_bottom_of_the_other_spin_eV": 0.67, "hole_mass_mₑ": 0.81, "hole_masses_by_direction_mₑ": {"in the ab plane": 0.76, "along c": 0.93}, "hole_density_of_states_mass_mₑ": 2.0, "effective_density_of_valence_states_at_300_K_per_cm3": 7.2e+19, "valence_top_at": "zone-boundary point k = (0.5, 0, 0.5)", "distance_to_the_next_valence_band_of_its_spin_eV": 0.04, "distance_to_the_valence_top_of_the_other_spin_eV": 0.19}, "structure": {"cell": {"a": 5.541, "c": 13.311}, "sites": [["La", "6c", 0, 0, 0.2511], ["Co", "3a", 0, 0, 0], ["Mn", "3b", 0, 0, 0.5], ["O", "18f", 0.0142, 0.444, 0.2481]], "relaxed_in": "r²SCAN+U (U = 2.3 eV on Co and 1.7 eV on Mn)", "starting_structure": "a calculated one from the Open Quantum Materials Database"}, "ground_state": {"method": "r²SCAN+U", "program": "dft", "energy_above_hull_meV_per_atom": 0, "magnetic_order": "ferromagnetic"}, "run_times": {"this_property": ["r²SCAN+U single point with band energies, 5 runs (10 atoms, 8×8×8 k-mesh, spin-polarised): from 20 s (bands at 293 k-points) to 29 s (bands at 78 k-points) on 16 vCPUs, summing to 2.0 min.", "BoltzTraP2, band interpolation and Boltzmann transport (10 atoms, 6 bands, 595 irreducible k-points): 9 s on 4 vCPUs (Intel Xeon).", "Together these used 33 vCPU-minutes."]}}